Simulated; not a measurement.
{"material": "amorphous SiO₂/largely crystalline HfO₂ with an oxide layer of 75% Dy and 25% Ge", "family": "dipole layers between amorphous silica and largely crystalline hafnia", "design": {"dopant": "Ge", "codopant": "Dy", "share": 75}, "added_cations_1e14_per_cm2": {"Dy": 5.44, "Ge": 1.81}, "method": "Learned potentials made this structure. NEP89 quenched the two films, and PET-MAD relaxed them, and then, with every mass set to 25 u, melted the middle of the stack at 5000 K, held it at 3200 K for 4.5 ps, cooled it to 1400 K in 9 ps and then to 100 K, and relaxed it. r²SCAN in our DFT code at 500 eV (PAW, Γ point, dipole correction) then relaxed it for up to 12 steps, towards 0.12 eV/Å. Atoms tagged 0 stayed where the potentials put them, and those tagged 2 moved as one body. The undoped stacks' and crystalline oxides' values were calculated beforehand in our DFT code, with the same PAW files. A threshold shift is the vacuum step of a blank, which is the same stack with a layer of HfO₂, less this stack's. The learned potential is poor for open 4f shells, so it melted Y in place of Dy, and only the DFT relaxation tells the two apart. There Dy is trivalent, with its 4f electrons held in the core, so their levels are left out of the gap.", "check_against_measurements": "This method missed its check: for six elements, differences between mean shifts were 0.32 V off, where 0.25 was allowed and predicting no change gives 0.44. That supports a large change's direction, and not its size. The other quantities are unchecked. Measured with Dy alone, in other stacks: about −0.25 V from a 1 nm cap, of which an unknown share reached the interface (Van Elshocht et al., Journal of Vacuum Science and Technology B 27, 209, 2009). No measured shift was compared for Ge.", "limits": "There is no silicon channel, gate metal or fixed charge, and the layer was put at the interface by hand. The potentials have no explicit long-range electrostatics. PET-MAD's energies favour large dipoles more than r²SCAN's do, so it probably exaggerates differences between layers. The slab's free faces can set its gap. The melt's height is fixed by an assumed volume for each oxide, which the added thickness mostly repeats.", "note": "This is one small glass. Its step scatters from glass to glass by 0.6 to 1.2 V, depending on the layer, so only the mean of many is a prediction. A state's shares are as our DFT code divides it among the atoms, and another division would give other shares.", "caution": "Some of these results are doubtful; see the notes after them.", "zero_of_the_shifts": "The blank only adds HfO₂ to HfO₂, which should shift nothing, yet its vacuum step lies 0.26 ± 0.05 V from that of the stack with no layer, for an unknown cause. So the zero of these shifts is unsure by about that much, and those from the blank were mostly more negative than the measured ones.", "threshold_shift_of_all_cells_V": {"mean": -0.312, "standard_error": 0.073, "cells": 125, "mean_from_the_stack_with_no_layer": -0.043}, "r2SCAN": {"vacuum_step_hafnia_less_silica_eV": -0.001, "slab_gap_eV": 3.546, "highest_filled_state_shares": {"Si": 0.0, "O": 0.94, "Hf": 0.04, "Ge": 0.0, "Dy": 0.01}, "lowest_empty_state_shares": {"Si": 0.32, "O": 0.6, "Hf": 0.02, "Ge": 0.01, "Dy": 0.06}, "threshold_shift_V": -2.091, "largest_force_left_eV_per_angstrom": 0.281, "dopants": {"Dy": {"effective_coordination_number": 5.26, "oxygen_bond_angstrom": 2.262, "share_of_its_oxygens_on_Si": 0.5, "share_of_its_oxygens_on_Hf": 0.5}, "Ge": {"effective_coordination_number": 4.4, "oxygen_bond_angstrom": 1.789, "share_of_its_oxygens_on_Si": 0.11, "share_of_its_oxygens_on_Hf": 0.67}}, "Si_O_Si_bridges": 43, "oxygens_on_one_Si": 10, "O_O_bonds": 0}, "structure_from_the_learned_potentials": {"cell_angstrom": [10.5, 10.5, 29.0], "elements": "Si O Si Si Si O O O O Si O O Si O O O O O Si O O Si O O Si Si O Si O Si O O O O Si O O Si O Si O O O Si Si O Si Si Si O Si O O O Si O O O O O O O O Si O O O O O Si O O O Hf Hf Hf Hf Hf Hf O Hf O Hf O O O O O Hf Hf O O O O Hf O O O Hf O O O O O Hf O O O O Hf Hf Hf Hf O O O O O O O O Hf O Hf O O O Hf O O O O Hf O O O O Hf O Hf O O Hf O Ge O O O Dy Dy O Dy O Ge O Dy O O O O Dy O O O Dy", "tags": "111101100011101111100011001001100010010001111001001111000110010000110111121221211111212122211222211112121211212212112211112112211122112222221222111111111111111111111", "positions_angstrom": [[9.849, 7.185, 11.867], [0.294, 5.838, 12.137], [7.022, 6.516, 13.434], [2.239, 7.213, 9.374], [8.864, 7.868, 6.27], [9.018, 4.148, 19.84], [1.575, 5.834, 9.977], [5.533, 2.681, 6.607], [7.373, 4.471, 5.967], [2.384, 2.802, 8.823], [3.466, 9.174, 12.529], [9.175, 3.812, 10.218], [4.646, 5.189, 11.852], [10.433, 10.126, 8.498], [4.141, 9.951, 10.219], [8.794, 1.247, 9.713], [9.484, 7.546, 10.3], [3.52, 1.922, 9.613], [8.072, 7.462, 9.385], [9.747, 3.645, 5.318], [7.304, 3.575, 8.411], [9.928, 2.061, 5.698], [5.74, 6.386, 12.307], [0.029, 8.402, 12.682], [4.35, 5.27, 8.727], [6.373, 3.944, 7.118], [2.123, 8.426, 10.473], [0.784, 9.171, 7.486], [3.167, 4.187, 8.608], [1.664, 5.253, 11.507], [1.816, 3.553, 11.919], [6.188, 0.344, 5.588], [8.029, 0.079, 7.434], [1.421, 7.861, 8.171], [1.215, 2.101, 11.254], [2.064, 2.247, 7.359], [4.922, 0.519, 7.941], [5.533, 1.169, 14.627], [10.311, 8.581, 6.349], [8.949, 4.845, 6.1], [3.718, 6.763, 8.806], [10.225, 1.959, 11.818], [7.19, 10.201, 12.34], [8.488, 4.541, 8.949], [4.683, 0.82, 9.493], [1.906, 10.106, 6.803], [2.13, 1.106, 6.226], [8.95, 2.353, 10.882], [5.07, 1.144, 6.441], [5.334, 5.141, 7.458], [6.591, 1.149, 11.921], [6.616, 7.955, 14.114], [5.945, 1.17, 10.42], [7.76, 5.868, 9.455], [7.746, 10.481, 5.828], [3.649, 1.097, 5.642], [9.071, 6.394, 5.595], [4.945, 4.986, 10.247], [4.661, 3.964, 12.845], [9.815, 1.931, 7.327], [0.899, 1.515, 5.227], [8.029, 4.415, 17.096], [9.45, 4.824, 7.657], [9.256, 0.728, 8.266], [8.181, 7.773, 7.755], [7.981, 8.925, 5.388], [3.099, 5.829, 12.022], [7.69, 2.326, 11.884], [8.751, 1.072, 5.111], [2.82, 9.716, 11.166], [6.88, 8.264, 10.079], [1.077, 2.599, 9.715], [1.755, 1.264, 20.218], [7.079, 9.221, 23.46], [9.121, 8.09, 17.306], [8.829, 6.636, 22.361], [5.327, 1.385, 22.359], [3.575, 5.587, 19.723], [5.327, 6.634, 22.362], [5.04, 10.216, 15.165], [7.037, 7.633, 19.727], [9.146, 1.889, 16.336], [9.106, 3.201, 18.178], [8.794, 6.748, 20.24], [1.826, 0.016, 23.83], [10.489, 10.45, 14.492], [0.082, 5.228, 21.882], [3.442, 3.814, 19.049], [0.078, 9.223, 23.461], [1.827, 6.635, 22.366], [0.074, 10.477, 21.877], [7.204, 7.429, 17.727], [1.797, 6.278, 20.28], [3.576, 10.472, 21.875], [0.078, 3.971, 23.463], [7.079, 2.498, 22.071], [1.825, 2.821, 23.886], [5.347, 6.48, 20.153], [10.404, 5.57, 19.704], [3.537, 1.155, 18.262], [7.492, 1.881, 18.234], [8.829, 8.072, 23.888], [9.47, 7.668, 15.476], [5.327, 0.013, 23.831], [7.036, 0.348, 19.622], [0.079, 7.754, 22.071], [0.166, 7.021, 18.137], [0.067, 1.515, 18.403], [8.826, 0.014, 23.835], [3.875, 10.229, 19.665], [8.829, 1.386, 22.36], [3.578, 9.221, 23.459], [0.046, 0.012, 19.736], [1.828, 8.075, 23.889], [5.281, 1.156, 20.266], [3.882, 9.17, 17.612], [7.08, 10.471, 21.875], [3.577, 7.747, 22.073], [8.38, 9.233, 19.33], [2.519, 7.508, 15.587], [5.081, 6.158, 16.144], [3.435, 0.529, 16.355], [0.077, 2.505, 22.068], [0.194, 0.647, 16.352], [0.626, 4.101, 18.408], [7.079, 7.748, 22.072], [8.825, 5.263, 23.832], [1.888, 8.277, 17.719], [8.879, 1.076, 20.299], [2.803, 4.575, 15.47], [5.328, 2.821, 23.885], [3.574, 5.22, 21.879], [1.97, 2.538, 18.577], [8.421, 9.846, 16.203], [7.075, 5.222, 21.877], [3.577, 2.498, 22.071], [5.326, 5.262, 23.835], [3.576, 3.97, 23.462], [8.829, 2.822, 23.888], [1.825, 1.387, 22.357], [4.68, 2.294, 15.483], [5.328, 8.072, 23.886], [7.078, 3.969, 23.46], [1.828, 5.264, 23.842], [7.615, 0.883, 16.701], [1.96, 0.632, 11.398], [7.193, 5.183, 14.225], [5.66, 9.162, 19.806], [8.802, 9.136, 14.048], [5.69, 8.444, 16.44], [3.011, 6.457, 17.905], [5.714, 8.662, 11.793], [5.398, 1.38, 13.022], [3.317, 6.052, 16.154], [0.034, 9.568, 17.791], [3.078, 3.016, 14.075], [1.993, 9.241, 19.497], [6.345, 10.386, 17.553], [2.734, 0.853, 14.362], [7.026, 1.521, 15.116], [1.781, 9.23, 14.094], [1.811, 1.936, 16.568], [1.87, 9.774, 16.256], [8.369, 6.975, 12.585], [6.376, 4.287, 15.91]]}, "structure_after_r2SCAN": {"cell_angstrom": [10.5, 10.5, 29.0], "elements": "Si O Si Si Si O O O O Si O O Si O O O O O Si O O Si O O Si Si O Si O Si O O O O Si O O Si O Si O O O Si Si O Si Si Si O Si O O O Si O O O O O O O O Si O O O O O Si O O O Hf Hf Hf Hf Hf Hf O Hf O Hf O O O O O Hf Hf O O O O Hf O O O Hf O O O O O Hf O O O O Hf Hf Hf Hf O O O O O O O O Hf O Hf O O O Hf O O O O Hf O O O O Hf O Hf O O Hf O Ge O O O Dy Dy O Dy O Ge O Dy O O O O Dy O O O Dy", "tags": "111101100011101111100011001001100010010001111001001111000110010000110111121221211111212122211222211112121211212212112211112112211122112222221222111111111111111111111", "positions_angstrom": [[9.84, 7.301, 11.83], [0.296, 5.968, 12.118], [7.002, 6.617, 13.365], [2.249, 7.226, 9.367], [8.864, 7.868, 6.27], [8.935, 4.602, 19.739], [1.531, 5.862, 9.928], [5.533, 2.681, 6.607], [7.373, 4.471, 5.967], [2.384, 2.802, 8.823], [3.427, 9.25, 12.537], [9.211, 3.853, 10.191], [4.611, 5.253, 11.84], [10.433, 10.126, 8.498], [4.18, 10.013, 10.257], [8.824, 1.271, 9.712], [9.472, 7.585, 10.25], [3.514, 1.931, 9.611], [8.044, 7.483, 9.384], [9.747, 3.645, 5.318], [7.304, 3.575, 8.411], [9.928, 2.061, 5.698], [5.722, 6.449, 12.245], [-0.003, 8.573, 12.565], [4.35, 5.27, 8.727], [6.373, 3.944, 7.118], [2.181, 8.46, 10.437], [0.784, 9.171, 7.486], [3.167, 4.187, 8.608], [1.638, 5.339, 11.473], [1.769, 3.652, 11.892], [6.188, 0.344, 5.588], [8.029, 0.079, 7.434], [1.421, 7.861, 8.171], [1.229, 2.156, 11.26], [2.064, 2.247, 7.359], [4.922, 0.519, 7.941], [5.456, 1.531, 14.445], [10.311, 8.581, 6.349], [8.949, 4.845, 6.1], [3.718, 6.763, 8.806], [10.238, 2.009, 11.818], [7.131, 10.319, 12.261], [8.478, 4.564, 8.945], [4.694, 0.857, 9.481], [1.906, 10.106, 6.803], [2.13, 1.106, 6.226], [8.984, 2.401, 10.861], [5.07, 1.144, 6.441], [5.334, 5.141, 7.458], [6.576, 1.269, 11.815], [6.564, 8.09, 13.954], [5.998, 1.281, 10.292], [7.738, 5.883, 9.447], [7.746, 10.481, 5.828], [3.649, 1.097, 5.642], [9.071, 6.394, 5.595], [4.942, 4.985, 10.243], [4.56, 4.082, 12.876], [9.815, 1.931, 7.327], [0.899, 1.515, 5.227], [8.231, 4.717, 16.99], [9.45, 4.824, 7.657], [9.256, 0.728, 8.266], [8.181, 7.773, 7.755], [7.981, 8.925, 5.388], [3.08, 5.94, 11.932], [7.706, 2.412, 11.827], [8.751, 1.072, 5.111], [2.819, 9.765, 11.155], [6.863, 8.291, 10.083], [1.078, 2.628, 9.713], [1.712, 1.787, 20.01], [7.013, 9.742, 23.236], [9.054, 8.504, 17.133], [8.763, 7.158, 22.137], [5.261, 1.907, 22.134], [3.526, 6.025, 19.544], [5.261, 7.156, 22.138], [5.031, 10.558, 14.981], [6.969, 8.106, 19.55], [9.013, 1.952, 16.262], [9.044, 3.435, 18.247], [8.745, 7.244, 20.024], [1.76, 0.537, 23.605], [10.329, 10.708, 14.386], [0.016, 5.75, 21.658], [3.496, 4.268, 18.799], [0.012, 9.745, 23.237], [1.761, 7.157, 22.141], [0.008, 10.999, 21.653], [7.174, 7.776, 17.588], [1.743, 6.782, 20.05], [3.51, 10.994, 21.65], [0.012, 4.493, 23.239], [7.013, 3.02, 21.847], [1.759, 3.343, 23.662], [5.264, 6.97, 19.937], [10.335, 6.007, 19.51], [3.45, 1.539, 18.045], [7.241, 2.369, 17.967], [8.763, 8.594, 23.664], [9.565, 8.052, 15.352], [5.261, 0.535, 23.607], [6.931, 0.843, 19.418], [0.013, 8.275, 21.846], [0.117, 7.472, 17.96], [0.158, 1.969, 18.134], [8.76, 0.536, 23.611], [3.825, 10.685, 19.5], [8.763, 1.907, 22.136], [3.512, 9.743, 23.235], [0.04, 0.512, 19.5], [1.762, 8.597, 23.665], [5.179, 1.655, 20.041], [3.852, 9.53, 17.443], [7.014, 10.993, 21.651], [3.511, 8.269, 21.849], [8.244, 9.73, 19.14], [2.581, 7.904, 15.413], [5.12, 6.45, 16.044], [3.44, 0.795, 16.2], [0.011, 3.027, 21.844], [0.261, 1.084, 16.124], [0.587, 4.506, 18.337], [7.013, 8.27, 21.848], [8.759, 5.785, 23.608], [1.848, 8.629, 17.582], [8.839, 1.695, 19.955], [2.706, 4.997, 15.41], [5.262, 3.343, 23.661], [3.508, 5.742, 21.655], [2.003, 3.034, 18.332], [7.837, 9.951, 15.888], [7.009, 5.744, 21.653], [3.511, 3.02, 21.847], [5.26, 5.784, 23.611], [3.51, 4.492, 23.238], [8.763, 3.344, 23.664], [1.759, 1.909, 22.133], [4.527, 2.544, 15.337], [5.262, 8.594, 23.661], [7.012, 4.491, 23.236], [1.762, 5.786, 23.618], [7.439, 1.162, 16.505], [1.931, 0.659, 11.346], [7.173, 5.331, 14.223], [5.574, 9.639, 19.692], [8.714, 9.356, 13.879], [5.753, 8.797, 16.238], [2.989, 6.878, 17.731], [5.667, 8.738, 11.804], [5.358, 1.59, 12.835], [3.361, 6.441, 15.999], [-0.188, 10.072, 17.563], [2.853, 3.314, 14.151], [1.865, 9.747, 19.273], [6.155, 10.807, 17.45], [2.567, 1.074, 14.222], [6.898, 2.006, 14.988], [1.66, 9.459, 14.019], [1.84, 2.426, 16.284], [1.776, 10.128, 16.171], [8.369, 7.081, 12.55], [6.464, 4.493, 16.004]]}, "notes_on_the_results": {"known_limit": "Where our DFT code holds a lanthanide's 4f shell in the core, it uses pslibrary's PAW files with an added f projector. That projector was set by agreement with VASP, so a repeat in VASP isn't wholly independent. "}, "run_times": ["melt and quench of 2 cells with the learned potential PET-MAD, 64 runs (165 atoms): 2,456 to 5,057 s each on 4 vCPUs (AMD EPYC, Intel Xeon).", "r²SCAN relaxation in our DFT code, 128 runs (165 atoms): 150 to 1,393 s each on 16 vCPUs (AMD EPYC, Intel Xeon).", "HSE06 single point in our DFT code, 3 runs (165 atoms): 461 to 1,679 s each on 16 vCPUs (AMD EPYC, Intel Xeon)."]}